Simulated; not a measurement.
{"formula": "BaMn2P2", "space_group": "I4/mmm", "property": "relaxed structure and ground state", "method": {"name": "B3LYP", "program": "dft", "in_general": "The crystal is relaxed with density functional theory in a plane-wave PAW code, using B3LYP, a hybrid functional that was fitted to molecules, with a fifth of exact exchange, with spin. DFT starts from a learned potential's guess (PET-MAD or PET-OMat) where that lies near the starting structure, and from the starting structure too where the guess goes far. A few collinear magnetic orders are tried wherever a moment survives, and the relaxation keeps the starting symmetry unless such an order lowers it. All this is at 0 K, for perfectly ordered crystals, without zero-point energy, spin–orbit coupling, a Hubbard U or long-range dispersion forces. Here r²SCAN relaxes each crystal first and searches its magnetic orders. B3LYP then relaxes it again on a coarser k-mesh, and its energy is corrected to the usual mesh by the change that r²SCAN shows between the two. In HSE06, where we tested it, that leaves an error of about 2 meV per atom in an insulator, and up to 20 in a metal. Where both functionals give a crystal no moments and a gap of over 0.15 eV, and r²SCAN shows that the coarser mesh displaces its structure, that is corrected in the same way."}, "values": {"volume_Å3_per_atom": 23.05, "density_g_per_cm3": 4.45, "formation_energy_eV_per_atom": -1.053, "band_gap_eV": 1.67, "least_direct_gap_eV": 1.82, "magnetic_order": "antiferromagnetic", "net_spin_moment_μB_per_formula_unit": 0.0, "largest_atomic_spin_moment_μB": 4.03}, "structure": {"cell": {"a": 4.14, "c": 13.446}, "sites": [["Ba", "2a", 0, 0, 0], ["Mn", "4d", 0, 0.5, 0.25], ["P", "4e", 0, 0, 0.3554]], "relaxed_in": "B3LYP", "starting_structure": "a measured one from the Crystallography Open Database", "before_relaxation": {"space_group": "I4/mmm", "cell": {"a": 4.037, "c": 13.061}, "sites": [["Ba", "2a", 0, 0, 0], ["Mn", "4d", 0, 0.5, 0.25], ["P", "4e", 0, 0, 0.357]]}}, "measured": ["The calculation began from the structure of COD 7221162 (Zeitschrift fuer Naturforschung, Teil B. Anorganische Chemie, Organische Chemie (33,1978-41,1986) 35 141 1980)."], "notes_on_the_results": {"notes": ["Relaxed BaMn₂P₂: space group I4/mmm, 5 atoms in the primitive cell, 23.05 Å³ per atom, 4.45 g/cm³", "Neighbours: Ba has 8 P at 3.51 Å [BaP₈ cube]. Mn has 4 P at 2.51 Å and 4 Mn at 2.93 Å [MnP₄ tetrahedron]. P has 4 Mn at 2.51 Å and 4 Ba at 3.51 Å. The shortest Ba–Mn distance is 3.95 Å.", "Formation energy: −1.053 eV per atom, from bcc Ba (space group Im-3m), antiferromagnetic δ-Mn (space group Im-3m, not its usual form) and black P (space group Cmce; measured enthalpies usually start from red P or else from white P, which lies higher).", "Magnetism: antiferromagnetic, with no net moment. Spins are opposed in all of the Mn–Mn pairs at 2.93 Å and in none at 4.14 Å. The spins form alternating (101) layers, 2.0 Å apart. The moments within atomic spheres, whose radii are about 0.4 of each atom's shortest bond and so grow with it, are Mn ±4.03 μB. r²SCAN searched the magnetic orders from 23 collinear starts, and its best with opposed spins was then relaxed in B3LYP, as were parallel spins. In B3LYP it lies 442 meV per Mn below them, give or take 50 on these k-meshes. So that difference isn't given as the energy between orders. In r²SCAN itself, the best order with opposed spins lies 507 meV per Mn below parallel spins. The parallel state has little or no gap there.", "r²SCAN had relaxed the crystal to 21.30 Å³ per atom.", "Band gap (B3LYP): 1.67 eV, indirect, from a point near k = (0.05, 0.04, 0) to a point near k = (0, 0, 0.67). The least direct gap is 1.82 eV, at a point near k = (0, 0, 0.67). On this structure r²SCAN's gap is 0.68 eV, and its least direct gap is 0.81 eV. Here k is in the reciprocal axes of the conventional cell."]}, "run_times": {"this_calculation": ["The learned potential PET-OMat, first guess at the structure, which DFT may not use (5 atoms): 7 s on 4 vCPUs (AMD EPYC).", "r²SCAN single point, 30 runs: from 3 s (5 atoms, 400 k-points, light settings) to 11 s (5 atoms, 800 k-points, spin-polarised) on 4 vCPUs (AMD EPYC), summing to 3.1 min.", "r²SCAN single point, 7 runs (spin-polarised): from 5 s (20 atoms, 98 k-points, light settings) to 15 s (20 atoms, 128 k-points, light settings) on 16 vCPUs, summing to 58 s.", "r²SCAN relaxation, 4 runs (5 atoms, spin-polarised): from 8 s (200 k-points, 2 steps) to 15 s (400 k-points, 6 steps) on 4 vCPUs (AMD EPYC), summing to 48 s.", "r²SCAN relaxation, 8 runs (spin-polarised): from 4 s (10 atoms, 96 k-points, 2 steps) to 17 s (20 atoms, 72 k-points, 7 steps) on 16 vCPUs (AMD EPYC), summing to 82 s.", "B3LYP single point, 2 runs (5 atoms, spin-polarised): 9 s (75 k-points) and 18 s (147 k-points) on 16 vCPUs (AMD EPYC).", "B3LYP single point, 2 runs (5 atoms, 147 k-points, spin-polarised): 40 to 44 s each on 16 vCPUs (AMD EPYC).", "B3LYP single point, with its SCF unconverged, 2 runs (5 atoms, 147 k-points, spin-polarised): 22 to 33 s each on 16 vCPUs.", "B3LYP relaxation (5 atoms, 147 k-points, spin-polarised, 6 steps): 58 s on 16 vCPUs (AMD EPYC).", "B3LYP relaxation, 2 runs (5 atoms, spin-polarised): 2.7 min (75 k-points, 5 steps) and 4.4 min (147 k-points, 6 steps) on 16 vCPUs (AMD EPYC).", "r²SCAN single point with band energies, 4 runs (5 atoms, 400 k-points, spin-polarised): from 8 s (bands at 10 k-points) to 18 s (bands at 112 k-points) on 4 vCPUs (AMD EPYC), summing to 43 s.", "B3LYP single point with band energies, 2 runs (5 atoms, 75 k-points, bands at 2 k-points, spin-polarised): 18 to 23 s each on 16 vCPUs (AMD EPYC).", "Together these used 4.0 vCPU-hours."]}}